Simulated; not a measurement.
{"series": "Responses to fields and strains: Fluorite oxides with 4 La on cation sites and 2 anion vacancies, in a cell of 32 formula units, stress-free", "what_changes": "the host", "about": "These values are gathered from the members' own records, and the series may have further members that aren't given here. A pair of members is compared in the methods that have both. The methods disagree on it if two put it in opposite orders, each by more than any stated margin, and it's otherwise too close to tell if one is within that margin. Signs are counted likewise. A percentage is null where the mean size is within the margin. Agreement between methods doesn't show that they're right.", "quantities": [{"quantity": "the polar phase's mean static permittivity", "methods_and_checks": ["DFT, for one domain at 0 K, from structures that the learned potential PET-MAD proposed. Each functional has its own relaxations. Against measurements, the static permittivity of stress-free cells in r²SCAN+rVV10 had errors of −31 to +145% (8 values) in HfO2 and its alloys and −11 to +27% (6 values) in ZrO2 and its alloys."], "members": [{"member": "Hf0.5Zr0.5O2", "note": "In HSE06 the polar cell lies 29% of the way from the pure phase to the tetragonal phase, so its piezoelectric constants can be far from an undistorted one's.", "r²SCAN+rVV10": 27.1, "r²SCAN": 27.8, "PBEsol": 27.9, "LDA": 27.1, "HSE06": 26.1}, {"member": "HfO2", "note": "In LDA and HSE06 the polar cell lies 25% of the way from the pure phase to the antipolar phase, so its piezoelectric constants can be far from an undistorted one's.", "r²SCAN+rVV10": 23.7, "r²SCAN": 24.6, "PBEsol": 25.1, "LDA": 23.9, "HSE06": 24.2}, {"member": "ZrO2", "note": "In every method the polar cell lies 39 to 44% of the way from the pure phase to the tetragonal phase, so its piezoelectric constants can be far from an undistorted one's.", "r²SCAN+rVV10": 29.6, "r²SCAN": 30.6, "PBEsol": 31.5, "LDA": 35.7, "HSE06": 29.7}, {"member": "Hf0.75Zr0.25O2", "note": "In HSE06 the polar cell lies 28% of the way from the pure phase to the tetragonal phase, so its piezoelectric constants can be far from an undistorted one's.", "r²SCAN+rVV10": 25.2, "r²SCAN": 27.2, "PBEsol": 26.7, "LDA": 25.5, "HSE06": 24.9}, {"member": "Hf0.25Zr0.75O2", "note": "In every method the polar cell lies 38 to 41% of the way from the pure phase to the tetragonal phase, so its piezoelectric constants can be far from an undistorted one's.", "r²SCAN+rVV10": 28.4, "r²SCAN": 29.4, "PBEsol": 30.1, "LDA": 29.6, "HSE06": 28.4}], "agreement": {"margin": 0.3, "all methods": {"on_each_member's_sign": {"agree": 5, "disagree": 0}, "on_each_pair's_order": {"agree": 10, "disagree": 0}}, "r²SCAN against r²SCAN+rVV10": {"on_each_member's_sign": {"agree": 5, "disagree": 0}, "on_each_pair's_order": {"agree": 10, "disagree": 0}, "mean_difference": 1.12, "mean_absolute_difference_as_percent_of_the_mean_size": 4.2, "mean_absolute_difference_in_changes_between_members_as_percent_of_their_mean_size": 18.0}, "PBEsol against r²SCAN+rVV10": {"on_each_member's_sign": {"agree": 5, "disagree": 0}, "on_each_pair's_order": {"agree": 10, "disagree": 0}, "mean_difference": 1.46, "mean_absolute_difference_as_percent_of_the_mean_size": 5.4, "mean_absolute_difference_in_changes_between_members_as_percent_of_their_mean_size": 16.7}, "LDA against r²SCAN+rVV10": {"on_each_member's_sign": {"agree": 5, "disagree": 0}, "on_each_pair's_order": {"agree": 10, "disagree": 0}, "mean_difference": 1.56, "mean_absolute_difference_as_percent_of_the_mean_size": 5.8, "mean_absolute_difference_in_changes_between_members_as_percent_of_their_mean_size": 88.0}, "HSE06 against r²SCAN+rVV10": {"on_each_member's_sign": {"agree": 5, "disagree": 0}, "on_each_pair's_order": {"agree": 10, "disagree": 0}, "mean_difference": -0.14, "mean_absolute_difference_as_percent_of_the_mean_size": 1.4, "mean_absolute_difference_in_changes_between_members_as_percent_of_their_mean_size": 22.7}}}, {"quantity": "the polar phase's e33, in C/m²", "methods_and_checks": ["DFT, for one domain at 0 K, from structures that the learned potential PET-MAD proposed. Each functional has its own relaxations. Signs are for an axis along the polarisation, as counted from the fluorite structure. This quantity wasn't checked against measurements in HfO2 or ZrO2."], "members": [{"member": "Hf0.5Zr0.5O2", "note": "In HSE06 the polar cell lies 29% of the way from the pure phase to the tetragonal phase, so its piezoelectric constants can be far from an undistorted one's.", "r²SCAN": -0.26, "PBEsol": -0.59, "LDA": -0.74, "HSE06": -0.57}, {"member": "HfO2", "note": "In LDA and HSE06 the polar cell lies 25% of the way from the pure phase to the antipolar phase, so its piezoelectric constants can be far from an undistorted one's.", "r²SCAN": -0.3, "PBEsol": -0.27, "LDA": -0.21, "HSE06": -0.09}, {"member": "ZrO2", "note": "In every method the polar cell lies 39 to 44% of the way from the pure phase to the tetragonal phase, so its piezoelectric constants can be far from an undistorted one's.", "PBEsol": -0.3, "LDA": -0.19, "HSE06": -0.51}, {"member": "Hf0.75Zr0.25O2", "note": "In HSE06 the polar cell lies 28% of the way from the pure phase to the tetragonal phase, so its piezoelectric constants can be far from an undistorted one's.", "r²SCAN": 0.8, "PBEsol": -0.51, "LDA": -0.66, "HSE06": -0.58}, {"member": "Hf0.25Zr0.75O2", "note": "In every method the polar cell lies 38 to 41% of the way from the pure phase to the tetragonal phase, so its piezoelectric constants can be far from an undistorted one's.", "PBEsol": -0.36, "LDA": -0.4, "HSE06": -0.58}]}, {"quantity": "the polar phase's d33 with its plane clamped, in pm/V", "methods_and_checks": ["DFT, for one domain at 0 K, from structures that the learned potential PET-MAD proposed. Each functional has its own relaxations. Signs are for an axis along the polarisation, as counted from the fluorite structure. This quantity wasn't checked against measurements in HfO2 or ZrO2."], "members": [{"member": "Hf0.5Zr0.5O2", "note": "In HSE06 the polar cell lies 29% of the way from the pure phase to the tetragonal phase, so its piezoelectric constants can be far from an undistorted one's.", "PBEsol": -1.66, "LDA": -2.02, "HSE06": -1.58}, {"member": "HfO2", "note": "In LDA and HSE06 the polar cell lies 25% of the way from the pure phase to the antipolar phase, so its piezoelectric constants can be far from an undistorted one's.", "r²SCAN": -0.88, "PBEsol": -0.62, "LDA": -0.32, "HSE06": 0.16}, {"member": "ZrO2", "note": "In every method the polar cell lies 39 to 44% of the way from the pure phase to the tetragonal phase, so its piezoelectric constants can be far from an undistorted one's.", "r²SCAN": -1.4, "PBEsol": -0.88, "LDA": -0.46, "HSE06": -1.41}, {"member": "Hf0.75Zr0.25O2", "note": "In HSE06 the polar cell lies 28% of the way from the pure phase to the tetragonal phase, so its piezoelectric constants can be far from an undistorted one's. The polar phase's softest strain has a modulus of 49 GPa in r²SCAN+rVV10, 18 GPa in r²SCAN, 56 GPa in PBEsol, 63 GPa in LDA and 57 GPa in HSE06, so the constants d that involve it are uncertain.", "r²SCAN": 8.07, "PBEsol": -1.36, "LDA": -1.75, "HSE06": -1.56}, {"member": "Hf0.25Zr0.75O2", "note": "In every method the polar cell lies 38 to 41% of the way from the pure phase to the tetragonal phase, so its piezoelectric constants can be far from an undistorted one's.", "r²SCAN": -1.56, "PBEsol": -1.02, "LDA": -1.04, "HSE06": -1.62}]}, {"quantity": "the tetragonal phase's mean static permittivity", "methods_and_checks": ["DFT, for one domain at 0 K, from structures that the learned potential PET-MAD proposed. Each functional has its own relaxations. Against measurements, the static permittivity of stress-free cells in r²SCAN+rVV10 had errors of −31 to +145% (8 values) in HfO2 and its alloys and −11 to +27% (6 values) in ZrO2 and its alloys."], "members": [{"member": "Hf0.5Zr0.5O2", "note": "In every method the tetragonal cell has distorted with the cell's own period, and only 43 to 48% of the Hf and Zr that could have eight bonds keep them. That can halve its permittivity.", "r²SCAN+rVV10": 32.9, "r²SCAN": 39.9, "PBEsol": 36.3, "LDA": 32.9, "HSE06": 40.7}, {"member": "HfO2", "note": "In r²SCAN+rVV10 it's nearer to the cubic phase than to the tetragonal one. In every method the tetragonal cell has distorted with the cell's own period, and only 43 to 62% of the Hf and Zr that could have eight bonds keep them. That can halve its permittivity. The tetragonal phase's ions don't respond linearly to fields of ±1 MV/cm in r²SCAN+rVV10, so its linear values may hold only for much smaller ones.", "r²SCAN+rVV10": 33.7, "r²SCAN": 31.2, "PBEsol": 34.0, "LDA": 35.3, "HSE06": 30.9}, {"member": "ZrO2", "note": "In r²SCAN and HSE06 the tetragonal cell has distorted with the cell's own period, and only 62 to 67% of the Hf and Zr that could have eight bonds keep them. That can halve its permittivity.", "r²SCAN+rVV10": 40.7, "r²SCAN": 43.1, "PBEsol": 42.4, "LDA": 33.6, "HSE06": 36.7}, {"member": "Hf0.75Zr0.25O2", "note": "In r²SCAN+rVV10 it's nearer to the cubic phase than to the tetragonal one. In every method the tetragonal cell has distorted with the cell's own period, and only 43 to 48% of the Hf and Zr that could have eight bonds keep them. That can halve its permittivity.", "r²SCAN+rVV10": 31.1, "r²SCAN": 34.0, "PBEsol": 33.7, "LDA": 30.5, "HSE06": 32.3}, {"member": "Hf0.25Zr0.75O2", "note": "In every method the tetragonal cell has distorted with the cell's own period, and only 43 to 52% of the Hf and Zr that could have eight bonds keep them. That can halve its permittivity.", "r²SCAN+rVV10": 32.5, "r²SCAN": 35.7, "PBEsol": 36.2, "LDA": 32.9, "HSE06": 40.7}], "agreement": {"margin": 0.3, "all methods": {"on_each_member's_sign": {"agree": 5, "disagree": 0}, "on_each_pair's_order": {"agree": 3, "disagree": 6, "too_close_to_tell": 1}}, "r²SCAN against r²SCAN+rVV10": {"on_each_member's_sign": {"agree": 5, "disagree": 0}, "on_each_pair's_order": {"agree": 7, "disagree": 3}, "mean_difference": 2.6, "mean_absolute_difference_as_percent_of_the_mean_size": 10.5, "mean_absolute_difference_in_changes_between_members_as_percent_of_their_mean_size": 97.1}, "PBEsol against r²SCAN+rVV10": {"on_each_member's_sign": {"agree": 5, "disagree": 0}, "on_each_pair's_order": {"agree": 6, "disagree": 2, "too_close_to_tell": 2}, "mean_difference": 2.34, "mean_absolute_difference_as_percent_of_the_mean_size": 6.8, "mean_absolute_difference_in_changes_between_members_as_percent_of_their_mean_size": 41.7}, "LDA against r²SCAN+rVV10": {"on_each_member's_sign": {"agree": 5, "disagree": 0}, "on_each_pair's_order": {"agree": 8, "disagree": 1, "too_close_to_tell": 1}, "mean_difference": -1.14, "mean_absolute_difference_as_percent_of_the_mean_size": 5.7, "mean_absolute_difference_in_changes_between_members_as_percent_of_their_mean_size": 90.2}, "HSE06 against r²SCAN+rVV10": {"on_each_member's_sign": {"agree": 5, "disagree": 0}, "on_each_pair's_order": {"agree": 4, "disagree": 5, "too_close_to_tell": 1}, "mean_difference": 2.08, "mean_absolute_difference_as_percent_of_the_mean_size": 14.0, "mean_absolute_difference_in_changes_between_members_as_percent_of_their_mean_size": 171.6}}}, {"quantity": "the monoclinic phase's mean static permittivity", "methods_and_checks": ["DFT, for one domain at 0 K, from structures that the learned potential PET-MAD proposed. Each functional has its own relaxations. Against measurements, the static permittivity of stress-free cells in r²SCAN+rVV10 had errors of −31 to +145% (8 values) in HfO2 and its alloys and −11 to +27% (6 values) in ZrO2 and its alloys."], "members": [{"member": "Hf0.5Zr0.5O2", "r²SCAN+rVV10": 19.7, "r²SCAN": 20.2, "PBEsol": 20.5, "LDA": 19.4, "HSE06": 19.5}, {"member": "HfO2", "r²SCAN+rVV10": 18.5, "r²SCAN": 19.0, "PBEsol": 19.4, "LDA": 18.4, "HSE06": 18.3}, {"member": "ZrO2", "r²SCAN+rVV10": 21.0, "r²SCAN": 21.5, "PBEsol": 21.8, "LDA": 20.4, "HSE06": 20.8}, {"member": "Hf0.75Zr0.25O2", "r²SCAN+rVV10": 19.0, "r²SCAN": 19.6, "PBEsol": 19.9, "LDA": 18.9, "HSE06": 18.8}, {"member": "Hf0.25Zr0.75O2", "r²SCAN+rVV10": 20.3, "r²SCAN": 20.8, "PBEsol": 21.1, "LDA": 19.9, "HSE06": 20.1}], "agreement": {"margin": 0.2, "all methods": {"on_each_member's_sign": {"agree": 5, "disagree": 0}, "on_each_pair's_order": {"agree": 10, "disagree": 0}}, "r²SCAN against r²SCAN+rVV10": {"on_each_member's_sign": {"agree": 5, "disagree": 0}, "on_each_pair's_order": {"agree": 10, "disagree": 0}, "mean_difference": 0.52, "mean_absolute_difference_as_percent_of_the_mean_size": 2.6, "mean_absolute_difference_in_changes_between_members_as_percent_of_their_mean_size": 3.2}, "PBEsol against r²SCAN+rVV10": {"on_each_member's_sign": {"agree": 5, "disagree": 0}, "on_each_pair's_order": {"agree": 10, "disagree": 0}, "mean_difference": 0.84, "mean_absolute_difference_as_percent_of_the_mean_size": 4.3, "mean_absolute_difference_in_changes_between_members_as_percent_of_their_mean_size": 4.8}, "LDA against r²SCAN+rVV10": {"on_each_member's_sign": {"agree": 5, "disagree": 0}, "on_each_pair's_order": {"agree": 10, "disagree": 0}, "mean_difference": -0.3, "mean_absolute_difference_as_percent_of_the_mean_size": 1.5, "mean_absolute_difference_in_changes_between_members_as_percent_of_their_mean_size": 20.6}, "HSE06 against r²SCAN+rVV10": {"on_each_member's_sign": {"agree": 5, "disagree": 0}, "on_each_pair's_order": {"agree": 10, "disagree": 0}, "mean_difference": -0.2, "mean_absolute_difference_as_percent_of_the_mean_size": 1.0, "mean_absolute_difference_in_changes_between_members_as_percent_of_their_mean_size": 0.0}}}]}